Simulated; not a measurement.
{"subject": "A step of wet etching: the Si–O bond of Si(OH)F₂–OSiH₃, attacked in water by H₃PO₄, with 4 further water molecules", "context": "The cluster is a free molecule that stands for one site of SiO₂, with no lattice to hold it. The etchant is met in hot phosphoric acid. Clusters and etchants are crossed systematically, so this needn't be a workable etch, and one step's rate isn't a film's etch rate.", "cluster_smiles": "O[Si:1](F)(F)[O:2][SiH3]", "etchant_smiles": "[OH:3]P(O)(O)=O", "numbered_atoms": "1 is the centre, 2 leaves it, and 3 or an atom like it attacks. Protons on N, O, S and halogens are free to move, so the names are of the starting forms.", "total_charge": 0, "method": {"search": "A learned potential (OrbMol-v2), with a correction for the solvent that we fitted to DFT, searched at random for the complexes, intermediates and saddles, with protons passing directly or by way of the other molecules. It kept only paths on which the named etchant breaks the named bond, though a water may bind the centre too, and which leave the cluster's other bonds whole. So an attack by another of the molecules, on another bond or on a capping group may be faster. Most of that search ran on a quicker network that we taught to copy the potential, which then refined the lowest. All structures are closed shells, so no path by way of radicals, or of the solid's own electrons and holes, was searched.", "structures_and_vibrations": "B3LYP-D4 in PySCF, in a C-PCM continuum of water with SMD's radii (but at least 2 Å for metals), then converged the lowest candidates, followed each saddle downhill to both its ends by relaxations in short steps, and gave the vibrations, by differences of its forces. Its basis is def2-SVP on H to F, and def2-TZVP on heavier atoms without the main groups' f functions, with diffuse functions on N, chalcogens and halogens. Every structure, vibration and energy here is from DFT or beyond. ", "energies": "Final energies are single points by PySCF, in the def2-TZVPD basis with density fitting, in SMD's continuum of water at 25 °C, with SMD18's radii for Br and I and at least 2 Å for each metal. Elements past Kr have def2's scalar-relativistic core potentials, and there is no other relativity, no spin–orbit coupling and no counterpoise correction. The second continuum is C-PCM, with 1.2 times the van der Waals radii (1.32 Å for H, and at least 2.4 Å for metals) and no surface tensions. The values in a vacuum are on the same structures. There most ions with two or more negative charges don't bind their last electrons, which only the basis holds in. CCSD(T) is a composite estimate of its basis limit in a vacuum, with ωB97M-V's solvation energy added: Hartree–Fock in quadruple zeta, MP2's correlation extrapolated from triple and quadruple zeta (both by PySCF), and Psi4's DLPNO-CCSD(T) less its local MP2 in triple zeta, with its normal cut-offs, but for a tight one on pairs and looser ones on triples. The bases are jun-cc-pV(n+d)Z for H, B to F and Al to Cl, cc-pwCVnZ for the d block, and aug-cc-pwCVnZ less its highest diffuse shell for the heavier p block, with core potentials from Cu on. The d block's outer cores and the heavier p block's d shells are correlated, and other cores are frozen. On 14 small reactions of ours, the local approximation was 0.014 eV (0.6% of their mean size) from canonical CCSD(T) on average, and at most 0.04 eV (3%), and bound every complex a little too weakly.", "charges_and_bond_orders": "Charges, Wiberg's bond orders (both in intrinsic atomic orbitals) and frontier levels are ωB97M-V's in SMD. Atoms are numbered by their lines in that point's own structure, and angles are in degrees.", "free_energies": "A free energy adds to each method's energy the zero-point and thermal terms of a rigid rotor and harmonic oscillator, with Grimme's free-rotor entropy for soft modes, at 1 mol/L. Each state is the lowest arrangement that was found for it, with no symmetry number or entropy of conformers, so values are for one bond. Changes of conformer and of hydrogen bonds, the moves of protons away from an intermediate's centre or within the reactants' and products' complexes, and a metal's uptake of water are all taken to be fast.", "barriers_and_rates": "The barrier is the largest rise in free energy along the path, from the separate reactants, their complex, or any intermediate that is reached before that rise's top. B3LYP-D4, with estimated thermal terms, judges which minima off the path are so reached. But where such a minimum seemed deep enough to raise the barrier, and its way in lay within about 30 kJ/mol of that top, ωB97M-V at 25 °C settles it for all methods. Every method's barrier is along the path that is lowest by ωB97M-V, which needn't be its own lowest. Rates are Eyring's, with no tunnelling or recrossing. The continuum is that of pure water at 25 °C at every temperature, which is a rough stand-in for a hot or concentrated bath, and its own entropy is counted in the energy. Bringing molecules together costs a gas's entropy here, so a barrier from the separate reactants probably grows too fast with temperature, by roughly 15 kJ/mol in 100 K, and these rates give no reliable activation energy."}, "known_errors": "These calculations missed their check against measurements, in every method. On 31 measured rates of molecules in water, ωB97M-V's barriers are 13 kJ/mol (17%) off on average, which is over a hundredfold in rate. It orders 49 of 53 clearly different pairs of molecules' rates rightly, but its differences are about as far off as the measured ones are large. Against 19 etch rates of Si, Ge and their compounds, each taken as one site's barrier, it's 27 kJ/mol (30%) off, and orders only 16 of 21 clear pairs rightly, so it doesn't predict selectivities. Its 22 activation energies are 30 kJ/mol (51%) too low on average. No molecule tested an oxidation, fluoride's attack on Si, or any bond of Si or Ge but Si–O, and nothing tested HfO₂, ZrO₂, a low-k film or any III–V compound but AlN. For Si–O bonds, ωB97M-V's barriers are 13 kJ/mol (19%) too high on average for four methylsiloxanes with H₃O⁺ and OH⁻, but 30 (30%) too low against six etch rates of silica. In our own tests, three new searches in place of the one, with an earlier and less thorough way of following them up, moved 102 barriers by 4 kJ/mol (6%) on average, 13 of them by over 10, and by at most 26. Converging and vibrating the structures again in a triple-zeta basis on every atom moved 21 smaller cases' barriers by 1.2 kJ/mol (1.4%) on average, and by at most 4. The forces leave out the grid's response. Adding it, on a finer grid, moved 34 structures' free energies by 0.3 kJ/mol on average (0.4% of a typical barrier), and by at most 3.", "separate_reactants": {"about": "The zero of every level is the cluster alone at 1 mol/L, and the etchant together with its waters at 1 mol/L, each in the continuum.", "cluster": {"centre": "Si2", "centre's_charge": 2.09, "centre's_neighbours": [{"atoms": "Si2–O5", "group": "O(Si), which leaves", "length_ang": 1.585, "bond_order": 0.78, "charge": -1.02, "hydrogen_bonds_accepted": 0}, {"atoms": "Si2–O1", "group": "OH", "length_ang": 1.609, "bond_order": 0.79, "charge": -0.91, "hydrogen_bonds_accepted": 0, "angle_from_the_leaving_atom": 111}, {"atoms": "Si2–F3", "group": "F", "length_ang": 1.598, "bond_order": 0.64, "charge": -0.58, "hydrogen_bonds_accepted": 0, "angle_from_the_leaving_atom": 110}, {"atoms": "Si2–F4", "group": "F", "length_ang": 1.598, "bond_order": 0.64, "charge": -0.58, "hydrogen_bonds_accepted": 0, "angle_from_the_leaving_atom": 110}], "highest_filled_eV": -11.554, "lowest_empty_eV": 0.622, "imaginary_modes_counted_as_real_per_cm": ["61i"]}, "etchant_with_its_waters": {"molecules": "H₃PO₄ + 4 H₂O", "highest_filled_eV": -11.133}}, "mechanism": "associative: the centre takes a new group, and the bond breaks afterwards", "lowest_path_found": [{"point": "the reactants' complex", "molecules": "Si₂H₄O₂F₂ + H₃PO₄ + 4 H₂O", "free_energy_at_25_C_kJ_per_mol": {"ωB97M-V": 13.9, "PBE0-D3(BJ)": 7.9, "r²SCAN-D4": 6.1, "LC-ωPBE-D3(BJ)": 12.1, "ωB97M-V in C-PCM": 16.7}, "energy_without_thermal_terms_by_ωB97M-V_kJ_per_mol": -49.3, "centre": "Si2", "centre's_charge": 2.06, "centre's_neighbours": [{"atoms": "Si2–O5", "group": "O(Si), which leaves", "length_ang": 1.608, "bond_order": 0.74, "charge": -1.01, "hydrogen_bonds_accepted": 1}, {"atoms": "Si2–O1", "group": "OH", "length_ang": 1.593, "bond_order": 0.85, "charge": -0.93, "hydrogen_bonds_accepted": 0, "angle_from_the_leaving_atom": 115}, {"atoms": "Si2–F3", "group": "F", "length_ang": 1.605, "bond_order": 0.62, "charge": -0.57, "hydrogen_bonds_accepted": 0, "angle_from_the_leaving_atom": 108}, {"atoms": "Si2–F4", "group": "F", "length_ang": 1.595, "bond_order": 0.65, "charge": -0.57, "hydrogen_bonds_accepted": 0, "angle_from_the_leaving_atom": 110}]}, {"point": "saddle 1", "what": "Between the two ends of its descents, Si2–O11 forms.", "unstable_mode_per_cm": "142i", "that_mode_mostly_changes": ["Si2–O11"], "free_energy_at_25_C_kJ_per_mol": {"ωB97M-V": 29.9, "PBE0-D3(BJ)": 33.3, "r²SCAN-D4": 29.0, "LC-ωPBE-D3(BJ)": 32.5, "ωB97M-V in C-PCM": 32.3}, "energy_without_thermal_terms_by_ωB97M-V_kJ_per_mol": -30.8, "centre": "Si2", "centre's_charge": 2.0, "centre's_neighbours": [{"atoms": "Si2–O5", "group": "O(Si), which leaves", "length_ang": 1.606, "bond_order": 0.73, "charge": -1.02, "hydrogen_bonds_accepted": 0}, {"atoms": "Si2–O1", "group": "OH", "length_ang": 1.617, "bond_order": 0.8, "charge": -0.91, "hydrogen_bonds_accepted": 0, "angle_from_the_leaving_atom": 121}, {"atoms": "Si2–F3", "group": "F", "length_ang": 1.621, "bond_order": 0.6, "charge": -0.57, "hydrogen_bonds_accepted": 1, "angle_from_the_leaving_atom": 115}, {"atoms": "Si2–F4", "group": "F", "length_ang": 1.639, "bond_order": 0.57, "charge": -0.61, "hydrogen_bonds_accepted": 0, "angle_from_the_leaving_atom": 101}, {"atoms": "Si2–O11", "group": "O(P)", "length_ang": 2.277, "bond_order": 0.22, "charge": -1.01, "hydrogen_bonds_accepted": 0, "angle_from_the_leaving_atom": 84}]}, {"point": "intermediate 1", "what": "an adduct", "molecules": "Si₂H₇PO₆F₂ + 4 H₂O", "free_energy_at_25_C_kJ_per_mol": {"ωB97M-V": 15.5, "PBE0-D3(BJ)": 13.2, "r²SCAN-D4": 8.3, "LC-ωPBE-D3(BJ)": 12.2, "ωB97M-V in C-PCM": 15.4}, "energy_without_thermal_terms_by_ωB97M-V_kJ_per_mol": -48.4, "centre": "Si2", "centre's_charge": 1.97, "centre's_neighbours": [{"atoms": "Si2–O5", "group": "O(Si), which leaves", "length_ang": 1.644, "bond_order": 0.7, "charge": -1.02, "hydrogen_bonds_accepted": 0}, {"atoms": "Si2–O1", "group": "OH", "length_ang": 1.668, "bond_order": 0.7, "charge": -0.87, "hydrogen_bonds_accepted": 1, "angle_from_the_leaving_atom": 123}, {"atoms": "Si2–F3", "group": "F", "length_ang": 1.702, "bond_order": 0.52, "charge": -0.64, "hydrogen_bonds_accepted": 0, "angle_from_the_leaving_atom": 93}, {"atoms": "Si2–F4", "group": "F", "length_ang": 1.647, "bond_order": 0.57, "charge": -0.58, "hydrogen_bonds_accepted": 1, "angle_from_the_leaving_atom": 119}, {"atoms": "Si2–O7", "group": "O(P)", "length_ang": 1.804, "bond_order": 0.47, "charge": -0.97, "hydrogen_bonds_accepted": 0, "angle_from_the_leaving_atom": 91}]}, {"point": "saddle 2", "what": "Between the two ends of its descents, H23 moves from O12 to O5.", "unstable_mode_per_cm": "485i", "that_mode_mostly_changes": ["O12–H23", "O5–H23"], "free_energy_at_25_C_kJ_per_mol": {"ωB97M-V": 39.3, "PBE0-D3(BJ)": 34.8, "r²SCAN-D4": 29.0, "LC-ωPBE-D3(BJ)": 32.7, "ωB97M-V in C-PCM": 43.4}, "energy_without_thermal_terms_by_ωB97M-V_kJ_per_mol": -22.3, "note": "By ωB97M-V, with the thermal terms, it lies under a neighbouring minimum, and so is no barrier from that side.", "centre": "Si2", "centre's_charge": 1.97, "centre's_neighbours": [{"atoms": "Si2–O5", "group": "OH(Si), which leaves", "length_ang": 1.819, "bond_order": 0.46, "charge": -0.9, "hydrogen_bonds_accepted": 0}, {"atoms": "Si2–O1", "group": "OH", "length_ang": 1.65, "bond_order": 0.73, "charge": -0.89, "hydrogen_bonds_accepted": 0, "angle_from_the_leaving_atom": 86}, {"atoms": "Si2–F3", "group": "F", "length_ang": 1.704, "bond_order": 0.51, "charge": -0.61, "hydrogen_bonds_accepted": 1, "angle_from_the_leaving_atom": 178}, {"atoms": "Si2–F4", "group": "F", "length_ang": 1.625, "bond_order": 0.61, "charge": -0.59, "hydrogen_bonds_accepted": 0, "angle_from_the_leaving_atom": 89}, {"atoms": "Si2–O11", "group": "O(P)", "length_ang": 1.673, "bond_order": 0.63, "charge": -0.97, "hydrogen_bonds_accepted": 0, "angle_from_the_leaving_atom": 92}], "other_changing_bonds": [{"atoms": "O5–H23", "length_ang": 1.173, "bond_order": 0.45}, {"atoms": "O12–H23", "length_ang": 1.248, "bond_order": 0.38}]}, {"point": "intermediate 2", "what": "an adduct", "molecules": "Si₂H₇PO₆F₂ + 4 H₂O", "free_energy_at_25_C_kJ_per_mol": {"ωB97M-V": 40.1, "PBE0-D3(BJ)": 38.0, "r²SCAN-D4": 33.7, "LC-ωPBE-D3(BJ)": 35.3, "ωB97M-V in C-PCM": 43.1}, "energy_without_thermal_terms_by_ωB97M-V_kJ_per_mol": -25.1, "centre": "Si2", "centre's_charge": 1.98, "centre's_neighbours": [{"atoms": "Si2–O5", "group": "OH(Si), which leaves", "length_ang": 1.858, "bond_order": 0.42, "charge": -0.85, "hydrogen_bonds_accepted": 0}, {"atoms": "Si2–O1", "group": "OH", "length_ang": 1.646, "bond_order": 0.74, "charge": -0.89, "hydrogen_bonds_accepted": 0, "angle_from_the_leaving_atom": 85}, {"atoms": "Si2–F3", "group": "F", "length_ang": 1.692, "bond_order": 0.52, "charge": -0.6, "hydrogen_bonds_accepted": 1, "angle_from_the_leaving_atom": 177}, {"atoms": "Si2–F4", "group": "F", "length_ang": 1.621, "bond_order": 0.61, "charge": -0.59, "hydrogen_bonds_accepted": 0, "angle_from_the_leaving_atom": 88}, {"atoms": "Si2–O11", "group": "O(P)", "length_ang": 1.664, "bond_order": 0.64, "charge": -0.98, "hydrogen_bonds_accepted": 0, "angle_from_the_leaving_atom": 92}]}, {"point": "saddle 3", "what": "Between the two ends of its descents, Si2–O5 breaks.", "unstable_mode_per_cm": "133i", "that_mode_mostly_changes": ["Si2–O5"], "free_energy_at_25_C_kJ_per_mol": {"ωB97M-V": 48.0, "PBE0-D3(BJ)": 49.3, "r²SCAN-D4": 43.9, "LC-ωPBE-D3(BJ)": 50.7, "ωB97M-V in C-PCM": 49.6}, "energy_without_thermal_terms_by_ωB97M-V_kJ_per_mol": -16.9, "centre": "Si2", "centre's_charge": 2.01, "centre's_neighbours": [{"atoms": "Si2–O5", "group": "OH(Si), which leaves", "length_ang": 2.282, "bond_order": 0.2, "charge": -0.87, "hydrogen_bonds_accepted": 0}, {"atoms": "Si2–O1", "group": "OH", "length_ang": 1.606, "bond_order": 0.82, "charge": -0.91, "hydrogen_bonds_accepted": 0, "angle_from_the_leaving_atom": 86}, {"atoms": "Si2–F3", "group": "F", "length_ang": 1.604, "bond_order": 0.63, "charge": -0.57, "hydrogen_bonds_accepted": 0, "angle_from_the_leaving_atom": 78}, {"atoms": "Si2–F4", "group": "F", "length_ang": 1.64, "bond_order": 0.58, "charge": -0.59, "hydrogen_bonds_accepted": 1, "angle_from_the_leaving_atom": 173}, {"atoms": "Si2–O11", "group": "O(P)", "length_ang": 1.637, "bond_order": 0.67, "charge": -0.98, "hydrogen_bonds_accepted": 0, "angle_from_the_leaving_atom": 81}]}, {"point": "the products' complex", "molecules": "SiH₂PO₅F₂⁻ + SiH₄O + H₃O⁺ + 3 H₂O", "free_energy_at_25_C_kJ_per_mol": {"ωB97M-V": 38.4, "PBE0-D3(BJ)": 25.6, "r²SCAN-D4": 24.4, "LC-ωPBE-D3(BJ)": 33.1, "ωB97M-V in C-PCM": 46.9}, "energy_without_thermal_terms_by_ωB97M-V_kJ_per_mol": -27.9, "centre": "Si2", "centre's_charge": 2.07, "centre's_neighbours": [{"atoms": "Si2–O5", "group": "OH(Si), which leaves", "length_ang": 4.13, "bond_order": 0, "charge": -0.9, "hydrogen_bonds_accepted": 1}, {"atoms": "Si2–O1", "group": "OH", "length_ang": 1.592, "bond_order": 0.85, "charge": -0.93, "hydrogen_bonds_accepted": 0}, {"atoms": "Si2–F3", "group": "F", "length_ang": 1.596, "bond_order": 0.65, "charge": -0.57, "hydrogen_bonds_accepted": 0}, {"atoms": "Si2–F4", "group": "F", "length_ang": 1.595, "bond_order": 0.64, "charge": -0.57, "hydrogen_bonds_accepted": 0}, {"atoms": "Si2–O11", "group": "O(P)", "length_ang": 1.616, "bond_order": 0.72, "charge": -0.99, "hydrogen_bonds_accepted": 0}], "imaginary_modes_counted_as_real_per_cm": ["14i"]}], "barrier": {"at_25_C_kJ_per_mol": {"ωB97M-V": 48.0, "PBE0-D3(BJ)": 49.3, "r²SCAN-D4": 43.9, "LC-ωPBE-D3(BJ)": 50.7, "ωB97M-V in C-PCM": 49.6}, "range_over_the_methods_kJ_per_mol": 6.8, "that_range_as_percent_of_ωB97M-V's_barrier": 14, "by_ωB97M-V_it_runs": "from the separate reactants to saddle 3", "its_parts_by_ωB97M-V_kJ_per_mol": {"energy_in_a_vacuum": -56.7, "the_continuum": 39.8, "zero_point_energy": 7.2, "thermal_enthalpy": -2.0, "minus_T_times_entropy": 59.7}, "the_same_rise_by_the_structures'_B3LYP-D4_kJ_per_mol": 42.1}, "rates": [{"celsius": 25, "barrier_by_ωB97M-V_kJ_per_mol": 48.0, "log10_of_the_rate_per_second_with_1_mol_per_L_of_etchant": {"ωB97M-V": 4.4, "PBE0-D3(BJ)": 4.2, "r²SCAN-D4": 5.1, "LC-ωPBE-D3(BJ)": 3.9, "ωB97M-V in C-PCM": 4.1}, "log10_of_the_dilute_rate_constant_from_the_separate_reactants_by_ωB97M-V_L_per_mol_s": 4.4}, {"celsius": 80, "barrier_by_ωB97M-V_kJ_per_mol": 59.1, "log10_of_the_rate_per_second_with_1_mol_per_L_of_etchant": {"ωB97M-V": 4.1, "PBE0-D3(BJ)": 3.9, "r²SCAN-D4": 4.7, "LC-ωPBE-D3(BJ)": 3.7, "ωB97M-V in C-PCM": 3.9}}, {"celsius": 160, "barrier_by_ωB97M-V_kJ_per_mol": 75.1, "log10_of_the_rate_per_second_with_1_mol_per_L_of_etchant": {"ωB97M-V": 3.9, "PBE0-D3(BJ)": 3.8, "r²SCAN-D4": 4.4, "LC-ωPBE-D3(BJ)": 3.6, "ωB97M-V in C-PCM": 3.7}}], "net_reaction": {"about": "That bond's reaction with the neutral reagent, between separate molecules in the continuum with no explicit water, each at 1 mol/L but for water, which is pure. Against eight measured equilibria, ωB97M-V's net reactions are 28 kJ/mol (109%) too favourable for the four in which HF replaces a borate's OH, and 6 (47%) off on average for the rest.", "smiles": "O=P(O)(O)O + O[Si](F)(F)O[SiH3] >> O=P(O)(O)O[Si](O)(F)F + O[SiH3]", "free_energy_at_25_C_kJ_per_mol": {"ωB97M-V": 23.0, "PBE0-D3(BJ)": 22.6, "r²SCAN-D4": 22.3, "LC-ωPBE-D3(BJ)": 23.1, "CCSD(T)": 23.3, "ωB97M-V in C-PCM": 24.6}, "energy_without_thermal_terms_by_ωB97M-V_kJ_per_mol": 20.0}, "other_saddles_or_held_points": {"about": "These are the structures' own B3LYP-D4 energies, with no thermal terms, above the reactants' complex. None is on the paths above.", "list": [{"between": ["the products' complex", "intermediate 1"], "is_a_saddle": true, "energy_kJ_per_mol": 50.2, "changing_bonds_ang": ["Si–O 2.31", "O–H 1.57"]}]}, "starts_in_the_search": 9710, "series": ["Si–OSiH₃, with OH or F on the centre, in which what changes is the number of F groups on the centre", "Si(OH)F₂–OSiH₃ with each etchant"], "structures_ang": {"the separate cluster": ["O -1.799 0.250 1.042", "Si -0.204 0.268 1.256", "F 0.288 1.692 1.790", "F 0.234 -0.749 2.408", "O 0.548 -0.094 -0.092", "Si 0.784 -0.392 -1.704", "H -2.414 0.453 1.764", "H -0.520 -0.711 -2.328", "H 1.712 -1.537 -1.819", "H 1.371 0.819 -2.318"], "the reactants' complex": ["O 0.240 -2.396 0.287", "Si -1.042 -2.377 -0.658", "F -0.668 -2.026 -2.179", "F -1.614 -3.864 -0.730", "O -2.204 -1.372 -0.185", "Si -3.258 -0.186 -0.721", "O -0.589 1.177 2.425", "P 0.427 1.108 1.246", "O 1.319 2.363 1.514", "O -0.414 1.338 -0.058", "O 1.218 -0.168 1.175", "O -2.067 -0.912 2.726", "O 0.722 0.660 -2.269", "O 3.305 2.599 -0.110", "O 3.008 -0.001 -0.922", "H 0.622 -1.535 0.651", "H -4.536 -0.847 -1.068", "H -3.455 0.760 0.393", "H -2.686 0.475 -1.911", "H 3.670 -0.696 -1.053", "H 2.103 2.493 0.866", "H 0.029 1.066 -0.942", "H -2.183 -1.260 1.822", "H -1.170 0.346 2.557", "H 1.601 0.338 -1.956", "H 0.281 -0.121 -2.640", "H 3.105 3.197 -0.848", "H 3.341 1.695 -0.507", "H -1.599 -1.613 3.208", "H 2.495 -0.241 -0.115"], "saddle 1": ["O -0.659 -2.590 1.418", "Si -0.682 -2.129 -0.132", "F 0.708 -2.176 -0.964", "F -1.274 -3.523 -0.758", "O -1.765 -1.069 -0.662", "Si -2.915 -0.405 -1.624", "O -1.079 1.119 2.206", "P -0.053 1.090 1.021", "O 1.162 1.965 1.496", "O -0.825 1.865 -0.092", "O 0.402 -0.283 0.645", "O -0.548 -0.978 3.694", "O 0.311 1.931 -2.382", "O 3.265 1.677 0.033", "O 2.230 0.050 -1.917", "H -0.485 -1.948 2.140", "H -3.738 -1.480 -2.232", "H -3.775 0.469 -0.795", "H -2.271 0.385 -2.698", "H 2.779 -0.297 -2.636", "H 2.014 1.853 0.940", "H -0.373 1.901 -1.016", "H 0.274 -0.904 4.206", "H -1.216 -1.298 4.322", "H 1.015 1.237 -2.322", "H -0.316 1.604 -3.047", "H 2.988 1.049 -0.679", "H 3.986 1.232 0.505", "H -0.927 0.374 2.866", "H 1.768 -0.721 -1.537"], "intermediate 1": ["O -0.468 2.049 1.881", "Si 0.000 1.684 0.322", "F 0.016 3.329 -0.117", "F 1.609 1.607 -0.020", "O -1.075 1.288 -0.858", "Si -1.859 2.025 -2.105", "O 0.128 -0.044 0.822", "P -0.669 -1.340 0.737", "O 0.120 -2.435 1.508", "O -0.953 -1.789 -0.713", "O -2.063 -1.238 1.400", "O 2.874 -0.683 -0.946", "O 0.760 -1.374 -2.497", "O -2.110 0.423 3.308", "O 2.551 -2.729 0.833", "H -1.532 1.107 2.882", "H -2.656 0.981 -2.790", "H -0.892 2.611 -3.063", "H -2.767 3.087 -1.607", "H 1.589 -1.100 -2.026", "H 1.109 -2.576 1.227", "H -0.234 -1.601 -1.455", "H -0.610 2.995 2.035", "H 2.740 -2.010 0.178", "H 0.507 -0.613 -3.043", "H 2.692 -3.561 0.354", "H 2.558 0.156 -0.556", "H -2.135 -0.597 2.217", "H -2.978 0.843 3.413", "H 3.749 -0.493 -1.319"], "saddle 2": ["O -0.613 -1.730 -1.289", "Si -0.138 -1.618 0.287", "F 1.438 -2.157 -0.072", "F -0.314 -2.819 1.368", "O -1.845 -1.100 0.644", "Si -3.082 -0.804 -0.467", "O -0.673 1.455 2.508", "P 0.216 1.277 1.328", "O 1.618 1.891 1.628", "O -0.398 1.943 0.055", "O 0.496 -0.224 0.962", "O -2.206 -0.587 2.975", "O 0.564 1.313 -2.230", "O 3.474 1.771 -0.121", "O 2.702 -0.321 -1.682", "H 0.058 -1.997 -1.934", "H -3.481 -2.051 -1.149", "H -4.198 -0.315 0.376", "H -2.687 0.240 -1.431", "H 3.267 -0.704 -2.370", "H 2.341 1.843 0.897", "H 0.010 1.694 -0.858", "H -2.088 -0.906 1.774", "H -3.129 -0.362 3.178", "H 1.328 0.696 -2.112", "H -0.111 0.794 -2.694", "H 3.471 2.560 -0.686", "H 3.273 1.014 -0.726", "H -1.682 0.274 2.971", "H 2.392 -1.070 -1.132"], "intermediate 2": ["O -0.617 -1.699 -1.269", "Si -0.108 -1.615 0.294", "F 1.452 -2.157 -0.074", "F -0.313 -2.814 1.365", "O -1.855 -1.094 0.654", "Si -3.101 -0.804 -0.468", "O -0.677 1.472 2.503", "P 0.212 1.281 1.329", "O 1.616 1.899 1.615", "O -0.401 1.922 0.042", "O 0.499 -0.227 0.982", "O -2.252 -0.595 3.051", "O 0.589 1.312 -2.236", "O 3.477 1.767 -0.129", "O 2.725 -0.326 -1.702", "H 0.034 -1.955 -1.938", "H -3.471 -2.058 -1.149", "H -4.217 -0.333 0.383", "H -2.699 0.249 -1.417", "H 3.292 -0.700 -2.394", "H 2.339 1.841 0.885", "H 0.021 1.679 -0.865", "H -2.091 -0.934 1.684", "H -3.170 -0.348 3.246", "H 1.350 0.692 -2.122", "H -0.083 0.802 -2.716", "H 3.475 2.556 -0.693", "H 3.283 1.010 -0.736", "H -1.732 0.254 3.032", "H 2.423 -1.080 -1.157"], "saddle 3": ["O 1.900 -0.079 0.580", "Si 1.140 -1.044 -0.455", "F 1.843 -1.424 -1.846", "F 1.412 -2.490 0.269", "O 0.798 0.840 -1.697", "Si 1.802 1.453 -2.877", "O -1.204 -1.194 1.907", "P -1.756 -1.095 0.453", "O -2.649 0.059 0.186", "O -2.451 -2.461 0.163", "O -0.496 -1.056 -0.509", "O -1.201 2.201 -0.652", "O -0.762 -4.421 0.255", "O 0.833 2.309 1.177", "O -0.416 0.884 3.126", "H 1.613 0.865 0.689", "H 1.596 0.726 -4.151", "H 1.483 2.888 -3.060", "H 3.203 1.287 -2.431", "H -1.158 1.399 3.480", "H -1.843 1.503 -0.363", "H -1.832 -3.272 0.215", "H 0.016 1.385 -1.387", "H -1.700 2.853 -1.168", "H 0.098 -3.964 0.321", "H -0.830 -4.950 1.066", "H 0.107 2.493 0.535", "H 1.312 3.141 1.306", "H -0.903 -0.322 2.382", "H 0.044 1.484 2.486"], "the products' complex": ["O 0.091 2.533 -0.018", "Si 0.400 2.038 1.464", "F -0.732 2.606 2.435", "F 1.751 2.672 2.026", "O 1.981 -0.898 -0.972", "Si 3.382 -0.390 -0.237", "O -1.775 -0.551 1.862", "P -0.331 -0.915 1.757", "O 0.126 -1.820 0.650", "O 0.209 -1.573 3.107", "O 0.545 0.439 1.648", "O 0.401 0.951 -2.091", "O -1.982 -0.111 -2.084", "O -3.119 0.810 -0.008", "O -1.472 -2.508 -1.394", "H 0.239 1.962 -0.831", "H 3.609 -1.158 1.010", "H 3.304 1.058 0.081", "H 4.492 -0.611 -1.192", "H -2.636 0.343 0.726", "H 1.044 0.253 -1.788", "H -0.096 -1.135 3.921", "H 1.277 -1.280 -0.370", "H 0.757 1.328 -2.911", "H -1.067 0.317 -2.152", "H -1.819 -1.104 -1.840", "H -2.953 1.757 0.126", "H -2.453 0.313 -1.261", "H -2.254 -2.989 -1.081", "H -0.919 -2.336 -0.586"]}, "run_times": ["search by a learned potential (OrbMol-v2) plus a model of solvation (30 atoms): 816 s on 32 vCPUs (Intel Xeon).", "convergence of saddles, with the descents to their ends, by B3LYP-D4 in C-PCM water, in PySCF, 4 runs (30 atoms): 963 to 1,566 s each on 16 vCPUs (AMD EPYC, Intel Xeon).", "relaxation of the lowest candidates by B3LYP-D4 in C-PCM water, in PySCF, 6 runs (30 atoms): 48 to 638 s each on 16 vCPUs (AMD EPYC, Intel Xeon).", "vibrations by B3LYP-D4 in C-PCM water, in PySCF, 7 runs (30 atoms): 700 to 1,204 s each on 32 vCPUs (AMD EPYC, Intel Xeon).", "def2-TZVPD single points in PySCF, in four functionals in SMD water, and in ωB97M-V also in C-PCM and a vacuum, 10 runs (30 atoms): 824 to 1,234 s each on 8 vCPUs (AMD EPYC, Intel Xeon).", "search by a learned potential (OrbMol-v2) plus a model of solvation, 3 runs (6 to 10 atoms): 18 to 237 s each on 4 vCPUs (AMD EPYC, Intel Xeon).", "relaxation of the lowest candidates by B3LYP-D4 in C-PCM water, in PySCF, 4 runs (6 to 12 atoms): 17 to 294 s each on 4 vCPUs (AMD EPYC).", "vibrations by B3LYP-D4 in C-PCM water, in PySCF, 3 runs (6 to 10 atoms): 21 to 150 s each on 4 vCPUs (AMD EPYC, Intel Xeon).", "search by a learned potential (OrbMol-v2) plus a model of solvation, 2 runs (12 to 20 atoms): 117 to 636 s each on 16 vCPUs (AMD EPYC, Intel Xeon).", "relaxation of the lowest candidates by B3LYP-D4 in C-PCM water, in PySCF (20 atoms): 182 s on 8 vCPUs (AMD EPYC).", "vibrations by B3LYP-D4 in C-PCM water, in PySCF, 2 runs (12 to 20 atoms): 139 to 343 s each on 16 vCPUs (AMD EPYC).", "def2-TZVPD single points in PySCF, in four functionals in SMD water, and in ωB97M-V also in C-PCM and a vacuum, 5 runs (6 to 20 atoms): 39 to 464 s each on 4 vCPUs (AMD EPYC, Intel Xeon)."]}